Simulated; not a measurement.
{"formula": "BaSrPdO3", "space_group": "C2/m", "property": "effective masses", "method": {"name": "r²SCAN without spin–orbit coupling or phonons, as the bare bands' conductivity masses, averaged over each edge's carriers at 300 K", "program": "The DFT code and BoltzTraP2 26.3.1"}, "notes": ["A carrier's mass is the harmonic mean over directions.", "The distance to the next band is the least at one k-point, among the states within 0.1 eV of the edge.", "Values are capped at 50 mₑ. A heavier mass is only rough, and the interpolation's noise can make it far too light.", "Coordinates of k are in the reciprocal axes of the conventional cell."], "caution": "Some of these results are doubtful; see the notes after them.", "structure": {"cell": {"a": 13.551, "b": 4.036, "c": 7.42, "beta": 105.82}, "sites": [["Ba", "4i", 0.1448, 0, 0.0749], ["Sr", "4i", 0.1473, 0, 0.5712], ["Pd", "4i", 0.4994, 0, 0.7402], ["O", "4i", 0.0005, 0, 0.7221], ["O", "4i", 0.3412, 0, 0.6598], ["O", "4i", 0.3433, 0, 0.1838]], "relaxed_in": "r²SCAN", "starting_structure": "a calculated one from the Alexandria database"}, "values": {"electron_mass_mₑ": 0.5, "electron_masses_by_direction_mₑ": {"along b": 0.17, "at 3° from the normal to the ab plane": 7.2, "at 3° from a": 10}, "electron_density_of_states_mass_mₑ": 1.9, "effective_density_of_conduction_states_at_300_K_per_cm3": 6.4e+19, "conduction_bottom_at": "zone-boundary point k = (1, 0, 0)", "distance_to_the_next_conduction_band_eV": 0.07, "hole_mass_mₑ": 2.3, "hole_masses_by_direction_mₑ": {"along b": 1.1, "along c": 2.8, "normal to the bc plane": "over 50"}, "hole_density_of_states_mass_mₑ": 4.6, "effective_density_of_valence_states_at_300_K_per_cm3": 2.5e+20, "valence_top_at": "zone-boundary point k = (0.5, 0.5, 0)", "distance_to_the_next_valence_band_eV": 0.04}, "ground_state": {"method": "r²SCAN", "program": "dft", "energy_above_hull_meV_per_atom": 3, "magnetic_order": "none"}, "notes_on_the_results": {"notes": ["Holes, whose edge lies at the zone-boundary point k = (0.5, 0.5, 0): 1.06 mₑ along b, 2.79 along c and 310 normal to the bc plane, with a harmonic mean of 2.31. Their density-of-states mass, with all bands and valleys, is 4.61 mₑ. At the edge's own wavevector, the next band lies 0.12 eV lower. Among the states within 0.1 eV of the edge, that vertical distance falls to about 0.04 eV.", "The gap of these bands, 0.55 eV, is well under HSE06's with spin–orbit coupling, 2.01, so a light band's mass is probably too light.", "The remaining notes are on the crystal's structure and ground state.", "In our tests on compounds of Rh, Ir, Pd, Pt or Au with oxygen or a halogen, so narrow a gap in r²SCAN was typically 45 to 65% narrower than HSE06's, which may itself be too wide."], "on_the_method": {"known_error": "These bands' gap is far from HSE06's, which our tests don't cover, and a light band's mass can then be off by a factor of two or more."}}, "run_times": {"this_property": ["r²SCAN single point with band energies, 5 runs (12 atoms, 120 k-points): from 9 s (bands at 82 k-points) to 15 s (bands at 290 k-points) on 16 vCPUs (AMD EPYC), summing to 59 s.", "BoltzTraP2, band interpolation and Boltzmann transport (12 atoms, 6 bands, 583 irreducible k-points): 9 s on 4 vCPUs (AMD EPYC).", "Together these used 16 vCPU-minutes."]}}